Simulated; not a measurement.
{"formula": "Ni9Ga2S2", "space_group": "I-4m2", "property": "magnetic moments under pressure", "method": {"name": "r²SCAN, from cells of slightly less and more volume with the shape and atoms relaxed, at 0 K", "program": "dft", "known_error": "In our tests of r²SCAN on three strongly magnetic metals, the net moment's fall with pressure was within 12% of the measured one in two of them, but three times too small in YFe₂, and in 29 crystals whose d ln m/d ln V was 1 or more, another meta-GGA found no magnetic order in half, and typically differed by a factor of two in the rest."}, "caution": "The crystal's structure or ground state is in some doubt; see the notes after the results.", "values": {"log_moment_slope_with_log_volume": 5.95, "hydrostatic_bulk_modulus_GPa": 170}, "structure": {"cell": {"a": 3.573, "c": 24.391}, "sites": [["Ni", "2a", 0, 0, 0], ["Ni", "4e", 0, 0, 0.106], ["Ni", "4e", 0, 0, 0.2499], ["Ni", "4e", 0, 0, 0.3943], ["Ni", "4f", 0, 0.5, 0.1793], ["Ga", "4f", 0, 0.5, 0.6783], ["S", "4f", 0, 0.5, 0.0532]], "relaxed_in": "r²SCAN", "starting_structure": "a guess, made by putting other elements into another crystal's structure, and relaxing or resizing it with learned potentials"}, "ground_state": {"method": "r²SCAN", "program": "dft", "energy_above_hull_meV_per_atom": 5, "magnetic_order": "ferrimagnetic", "kind_of_order_is_decided_in_this_method": false}, "notes_on_the_results": {"notes": ["With 2% less and more volume (steps of 0.02 in ln V), and the shape and atoms relaxed, in the same magnetic order, the pressure changes by +3.57 and −3.23 GPa, which is a bulk modulus of 170 GPa. Each 1% of volume changes a by 0.33% and c by 0.34%.", "The integral of the spin density's size, which is 0.16 μB per atom, changes by −12.90% when squeezed and by +10.90% when stretched, so d ln m/d ln V is 5.95. The net moment changes by −0.029 and +0.022 μB per formula unit.", "The remaining notes are on the crystal's structure and ground state.", "The magnetic order is undecided, since the lowest states are too close to rank with confidence. DFT often gives a metal weak moments that the real one lacks, so this one's may not be real."]}, "run_times": {"this_property": ["r²SCAN relaxation in a fixed cell, 5 runs (13 atoms, 675 k-points, spin-polarised): from 69 s (3 steps) to 1.8 min (2 steps) on 16 vCPUs (Intel Xeon), summing to 7.2 min."]}}